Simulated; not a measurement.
{"formula": "InS", "space_group": "I4/mmm", "property": "refractive index and optical absorption", "method": {"name": "r²SCAN by independent particles, moved to HSE06's gap, without excitons, local fields, phonons or spin–orbit coupling", "program": "dft", "known_error": "In our tests on 54 crystals with direct gaps over 1.2 eV, it missed the refractive index measured below the gap by 3% on average, while Abbe numbers were about a quarter too high, and absorption near the edge was often only half the measured."}, "notes": ["Coordinates of k are in the reciprocal axes of the conventional cell."], "caution": "Some of these results are doubtful; see the notes after them.", "structure": {"cell": {"a": 3.98, "c": 11.274}, "sites": [["In", "4e", 0, 0, 0.1239], ["S", "4e", 0, 0, 0.3481]], "relaxed_in": "r²SCAN", "starting_structure": "a calculated one from the Materials Cloud three-dimensional crystals database, as copied in the data set Massive Atomic Diversity"}, "values": {"refractive_index_at_long_wavelengths": 3.26, "electronic_permittivity": 10.6, "refractive_index_at_589_nm": 3.92, "refractive_index_at_589_nm_by_polarisation": {"across c": 3.79, "along c": 4.2}, "birefringence_at_long_wavelengths": 0.238, "birefringence_at_589_nm": 0.411, "abbe_number": null, "onset_of_direct_absorption_at_1_per_μm_eV": 1.67, "onset_above_band_gap_eV": 1.05, "onset_of_direct_absorption_at_10_per_μm_eV": 2.39, "direct_absorption_at_589_nm_per_μm": 5.1, "efficiency_of_an_ideal_solar_cell_0.5_μm_thick_by_direct_absorption_percent": 6.8}, "ground_state": {"method": "r²SCAN", "program": "dft", "energy_above_hull_meV_per_atom": 44, "magnetic_order": "none"}, "notes_on_the_results": {"notes": ["Every transition is moved up by 0.27 eV, which makes the least direct gap 1.66 eV, as in HSE06. The band gap in HSE06 is 0.62 eV, and without phonons nothing is absorbed between the two.", "The transition across r²SCAN's least direct gap, at the zone-boundary point k = (0, 0, 1), is allowed: its Kane energy 2|p|²/m is 3.4 eV, as a mean over polarisations (0.00 across c and 10 along c).", "Some polarisation reaches 1 per μm at 1.66 eV, and at 2.05 eV all of them do, a spread of 0.39 eV. By axis, it is first reached at 2.05 eV across c and 1.66 eV along c.", "Up to 9 eV, the mean ε₂, smoothed, has peaks of 15 at 3.0 eV and 21 at 4.1 eV.", "Light of 589 nm lies above the direct gap, so the index there is the real part of a complex one, which we haven't tested and which can change fast with the wavelength. The mean index rises by 0.7266 from 656 to 486 nm, for an Abbe number of 4.0, which doesn't count, since the crystal absorbs at or near those wavelengths.", "Sunlight (AM1.5G) offers 61.6 mA/cm² above the band gap of 0.62 eV, of which a film 500 nm thick on a mirror, with no reflection at its front, absorbs 22.8. With only the radiative loss of a perfect absorber with that gap, a film's efficiency would be 6.8%. That counts only direct absorption. With so indirect a gap a real film also absorbs with a phonon's help, as silicon does, and could be far more efficient.", "The onsets share the error of HSE06's gap. In our tests on 27 semiconductors to which it gave under 1 eV, HSE06 missed the measured gap by 0.2 eV on average.", "The remaining notes are on the crystal's structure and ground state.", "The crystal lies 44 meV per atom above another structure of this formula, one built by analogy with a form of InSe, in space group P6_3/mmc.", "Another structure of this formula, a measured one (COD 1540925) in space group Pnnm, lies 39 meV per atom below the crystal.", "In r²SCAN, a gap as narrow as this crystal's is often half the real one, or less."]}, "run_times": {"this_property": ["HSE06 single point with band energies (4 atoms, 243 k-points, bands at 4 k-points): 44 s on 16 vCPUs (AMD EPYC).", "r²SCAN single point with independent-particle optics, 2 runs (4 atoms, 400 k-points): 6 s (1 k-point for the optics, 7 empty bands) and 47 s (18 empty bands) on 4 vCPUs (Intel Xeon).", "Together these used 15 vCPU-minutes."]}}